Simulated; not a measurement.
{"property": "adsorption energy beyond DFT", "adsorbate": "MeOH", "adsorbate_name": "methanol", "adsorbate_formula": "CH4O", "surface": "amorphous SiO₂ with 4.1 OH per nm²", "series": ["Adsorption of water and the alcohols, ROH, on amorphous SiO₂ with 4.1 OH per nm², changing the group R", "Adsorption of MeOH on hydroxylated amorphous oxides, changing the oxide", "Adsorption of MeOH on hydroxylated SiO₂, changing its form and face", "Adsorption of MeOH on the metals, nitrides and oxides that meet in selective deposition, changing the surface", "Adsorption of MeOH on amorphous SiO₂, changing how the surface is ended"], "definition": "The energy of the slab with one adsorbate, less those of the relaxed clean slab and the free adsorbate, so that a negative one means binding. It has no zero-point, thermal or spin–orbit term.", "slab": "The slab was cut from a glass that the learned potential PET-MAD-S 1.6 quenched from the melt, and that r²SCAN+rVV10 relaxed to zero stress. Its lower part is held, and the cut bonds there are capped with H or OH. That potential chose which silanols to condense, and annealed the top, and r²SCAN+rVV10 then chose among several forms. Its cell has 60 O, 29 Si and 12 H, and one adsorbate on one side, which is 0.69 per nm².", "structures": "A value beyond DFT is from single points on r²SCAN+rVV10's lattice and structures, and not at its own minimum. The structure with the adsorbate is the lowest found in which it stays whole, from poses that learned potentials proposed. No atom of it is within bonding distance of the surface. It donates 1 hydrogen bond and accepts 1 hydrogen bond.", "methods": {"RPA": "Exact exchange and the RPA's correlation on PBEsol's orbitals, with PAW, cutoffs of 570 eV for the orbitals and 200 eV for the response, and the DFT code's own corrections for that cutoff and for the mesh. It takes the whole slab, without spin, in a cell 22 Å high, with the Γ point, and the free adsorbate in a box. rSE adds renormalised single excitations.", "CCSD(T)-corrected": "The slab's value in RPA+rSE, plus CCSD(T)'s less RPA+rSE's on the slab's atoms that lie round the adsorbate, which are cut alike from the clean slab. With H on their 13 cut bonds they make a cluster of 2 separate pieces, H14O10Si7 and H2O. CCSD(T) is MP2, extrapolated from triple- and quadruple-zeta sets with half of the counterpoise correction, plus its difference from MP2 in the smaller set, with frozen cores, frozen natural orbitals and a tolerance of 1 meV. The sets are correlation-consistent, with diffuse functions on O. The cluster's RPA is extrapolated like its MP2, and its functionals take the larger set.", "the functionals": "Plane-wave PAW DFT, with a dipole correction and Gaussian smearing of 0.01 eV, extrapolated to none. r²SCAN+rVV10 relaxed the slabs at a cutoff of 570 eV with the Γ point. rev-vdW-DF2, RPBE-D3, HSE06-D3 and ωB97M-V are self-consistent single points on those structures, at 510 eV (570 for ωB97M-V). D3 is the dftd3 library's, with zero damping for RPBE and Becke–Johnson damping for HSE06. The free adsorbate is in a box, at Γ. The DFT code's cutoffs are the middle of a smooth edge, and its single points have its search for lower electronic states. The slab's runs have no spin, and that with the adsorbate was tested for a magnetic state."}, "known_errors": {"beyond DFT": "Against 14 measured energies of small molecules on hydroxylated silica, CCSD(T)-corrected erred by 0.43 eV (79%) on average, nearly all by binding too strongly, which missed our marks; r²SCAN+rVV10 erred by 0.51 eV (95%) in the same cases. All but one set a powder against the best site of one patch of glass, which is a hollow or a strained Si. In tests of convergence alone, a finer mesh or a higher response cutoff moved the RPA by 0.01 eV (1%) on average. A larger cluster moved the corrected value by 0.01 eV (1%). It also keeps the difference between RPA+rSE in plane waves and in Gaussians, which was 0.02 eV (2%) on average and 0.09 eV at most.", "the functionals": "Against 14 measured energies of small molecules on hydroxylated silica, r²SCAN+rVV10 failed our check. It missed them by 0.51 eV on average (95% of their mean), mostly binding too strongly, and changes between like cases by 0.30 eV (326%). The other methods' errors in the energies were 83% in rev-vdW-DF2, 78% in RPBE-D3, 101% in HSE06-D3 and 93% in ωB97M-V. All but one of those cases set a powder against the best site of a small patch of glass, which has deep hollows and strained Si. They leave out additions across a Si–O bond, by a rule made after the first results. On quartz, the one crystal, r²SCAN+rVV10's error was 5%. In 76 adsorptions of molecules on silicon and, less often, its oxide and nitride, mostly weak ones, the mean differences from our values corrected to CCSD(T) were 8% (0.05 eV) for r²SCAN+rVV10, 10% for rev-vdW-DF2, 12% for ωB97M-V, 15% for RPBE-D3 and 17% for HSE06-D3. In 70 random cases, two searches that were at least as thorough as this one differed by over 0.05 eV in five (by up to 1.2 eV, or about 50%), and in a sixth only one of them found a minimum with the molecule whole. So a lower structure is missed in a few per cent or more. In 25 cases, 1.3 to 2 times the area moved the energy by 0.02 eV on average (1%), and 0.19 at most. In 27 cases on nine crystalline faces, a slab half as thick again moved it by 0.01 eV on average (1%) and 0.08 at most, but on rutile TiO₂(110) the thickness moved it by up to 0.3 eV (12%). "}, "notes": ["This is one patch of 1.5 nm² of one glass, whose sites differ from each other and from other patches'. It has strained small rings, and hollows about 5 Å deep.", "The energies here count from a higher, metastable form."], "adsorption_energy_eV": {"CCSD(T)-corrected": -0.82, "RPA+rSE": -0.86, "RPA": -0.73, "r²SCAN+rVV10": -0.89, "rev-vdW-DF2": -0.87, "RPBE-D3": -0.8, "HSE06-D3": -0.89, "ωB97M-V": -0.85}, "agreement": "All the methods agree on the sign.", "by_how_much_each_binds_more_than_that_CCSD(T)_value_percent": {"RPA+rSE": 5, "RPA": -11, "r²SCAN+rVV10": 9, "rev-vdW-DF2": 6, "RPBE-D3": -2, "HSE06-D3": 9, "ωB97M-V": 4}, "parts_of_RPA+rSE_eV": {"without_correlation": -0.08, "RPA_correlation": -0.65, "single_excitations": -0.13}, "the_cluster": {"adsorption_energy_on_it_alone_eV": {"r²SCAN+rVV10": -0.78, "ωB97M-V": -0.72, "Hartree–Fock": -0.22, "MP2": -0.71, "RPA": -0.61, "RPA+rSE": -0.74, "CCSD(T)": -0.71}, "the_slab's_CCSD(T)_value_with_r²SCAN+rVV10_in_place_of_RPA+rSE_eV": -0.82, "whole_counterpoise_correction_of_extrapolated_MP2_eV": 0.013, "largest_T1_diagnostic": 0.012, "structure": {"about": "In Å, with z along the outward normal. The cluster's last 13 H are its caps.", "adsorbate": ["C 0.00 0.00 0.00", "O -1.38 0.04 -0.38", "H 0.12 -0.20 1.07", "H 0.54 -0.75 -0.58", "H 0.42 0.98 -0.22", "H -1.80 -0.81 -0.17"], "cluster": ["O -2.40 0.01 -4.10", "Si -0.78 0.04 -3.99", "Si -3.68 -0.90 -3.75", "Si -0.08 -2.99 -3.52", "O -0.14 -1.36 -3.43", "O -0.37 1.31 -3.04", "O 0.85 -3.69 -2.39", "Si -0.91 2.85 -2.93", "O -3.42 -1.46 -2.27", "O -2.42 2.88 -2.34", "Si -3.85 -2.60 -1.22", "Si -0.91 5.17 -1.29", "Si -2.94 3.31 -0.83", "O -1.95 4.48 -0.25", "O -0.11 3.89 -1.94", "O -2.85 -2.33 0.05", "H -2.98 -2.83 0.86", "O -5.72 1.80 -0.06", "H -4.79 1.65 0.21", "O -3.00 2.02 0.14", "H -2.35 1.27 -0.01", "H -0.32 0.27 -5.38", "H -3.77 -2.06 -4.67", "H -4.96 -0.16 -3.88", "H 0.37 -3.45 -4.86", "H -1.46 -3.49 -3.31", "H 1.21 -4.49 -1.99", "H -0.70 3.48 -4.26", "H -3.60 -3.97 -1.73", "H -5.27 -2.38 -0.86", "H -1.76 5.96 -2.23", "H 0.11 6.13 -0.82", "H -4.31 3.87 -0.92", "H -5.81 2.60 -0.58"]}}, "run_times": ["r²SCAN+rVV10 and ωB97M-V on capped clusters or the free adsorbate, in a quadruple-zeta basis, in the DFT code (40 atoms): 13 s on one H200.", "r²SCAN+rVV10 and ωB97M-V on capped clusters or the free adsorbate, in a quadruple-zeta basis, in the DFT code (6 atoms): 4 s on 16 vCPUs (AMD EPYC).", "MP2 on capped clusters or the adsorbate, in triple- and quadruple-zeta bases, in the DFT code (40 atoms): 96 s on one H200.", "MP2 on capped clusters or the adsorbate, in triple- and quadruple-zeta bases, in the DFT code (6 atoms): 3 s on 16 vCPUs (AMD EPYC).", "the RPA on PBEsol's orbitals, for capped clusters or the adsorbate, in triple- and quadruple-zeta bases, in the DFT code (40 atoms): 91 s on one H200.", "the RPA on PBEsol's orbitals, for capped clusters or the adsorbate, in triple- and quadruple-zeta bases, in the DFT code (6 atoms): 5 s on 16 vCPUs (AMD EPYC).", "CCSD(T) on capped clusters or the free adsorbate, in a triple-zeta basis, in the DFT code (40 atoms): 32 s on one H200.", "CCSD(T) on capped clusters or the free adsorbate, in a triple-zeta basis, in the DFT code (6 atoms): 4 s on 16 vCPUs (AMD EPYC).", "the RPA on PBEsol's orbitals, in the DFT code, 2 runs (101 to 107 atoms): 61 to 68 s each on one H200.", "the RPA on PBEsol's orbitals, for the free adsorbate, in the DFT code (6 atoms): 19 s on one H100."]}